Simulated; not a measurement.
{"formula": "ScCuGe", "space_group": "P-62m", "property": "surface energy and work function", "of": {"face": "(0 0 0 1)", "terminations": ["Sc3Ge, with Cu3Ge2 at 1.98 Å beneath it as cut", "Cu3Ge2, with Sc3Ge at 1.98 Å beneath it as cut"]}, "method": {"name": "r²SCAN on a slab", "program": "dft", "known_error": "In our r²SCAN tests, work functions were 0.2 eV too low on average and up to 0.7 (37 faces of 16 crystals), and five elements' mean surface energies within 21% of measurement; compounds' are untested."}, "notes": ["The surface stress is rough: in our test on one face of a metal, it went from 0.8 to 1.9 N/m with the mesh and the thickness.", "The cut breaks 24.6 Sc–Cu (2.92 to 3.12 Å), 16.4 Sc–Ge (2.77 Å) and 8.2 Cu–Ge (2.53 Å) bonds per nm², for the two new faces together.", "The slab's two sides differ, so its energy and stress are their means, and any pair of numbers is in the order of the terminations.", "The slab is bare and stoichiometric. A learned potential (PET-OMat) chose its cut and starting positions, from which r²SCAN relaxed it, with its middle held. A reconstruction may have been missed, and no other thickness was tried."], "structure": {"cell": {"a": 6.498, "c": 3.962}, "sites": [["Sc", "3f", 0.4279, 0, 0], ["Cu", "3g", 0.7573, 0, 0.5], ["Ge", "1a", 0, 0, 0], ["Ge", "2d", "1/3", "2/3", 0.5]], "relaxed_in": "r²SCAN", "starting_structure": "a calculated one from the Materials Project", "slab": {"atoms": 27, "thickness_A": 11.9, "surface_cell": {"a": 6.5, "b": 6.5, "gamma": 120.0}}}, "values": {"mean_surface_energy_J_per_m2": 1.97, "work_function_eV": [3.88, 4.97], "mean_tensile_surface_stress_averaged_over_directions_N_per_m": 1.3, "outer_atoms_move_out_from_slab_middle_A": [{"Sc": -0.05, "Ge": 0.15}, {"Cu": -0.21, "Ge": 0.08}]}, "ground_state": {"method": "r²SCAN", "program": "dft", "energy_above_hull_meV_per_atom": 0, "magnetic_order": "none"}, "run_times": {"this_property": ["The learned potential PET-OMat, first guess at the structure, which DFT may not use (9 atoms): 7 s on 4 vCPUs (Intel Xeon).", "The learned potential PET-OMat, screening and relaxations of candidate slabs, 3 runs (at most 112 atoms): from 24 s (1 face) to 3.1 min (11 faces) on 16 vCPUs, summing to 5.1 min.", "r²SCAN relaxation in a fixed cell, 4 runs (cell with vacuum): from 25 s (27 atoms, 36 k-points, 5 steps) to 2.0 min (54 atoms, 25 k-points, 6 steps) on 16 vCPUs (AMD EPYC), summing to 5.5 min.", "r²SCAN single point, 5 runs: from 27 s (27 atoms, 81 k-points, cell with vacuum) to 2.7 min (54 atoms, 64 k-points, cell with vacuum) on 16 vCPUs (AMD EPYC), summing to 7.0 min.", "r²SCAN single point, 3 runs (9 atoms): from 43 s (1,377 k-points) to 2.5 min (1,664 k-points) on 4 vCPUs (AMD EPYC), summing to 5.3 min.", "Together these used 5.1 vCPU-hours.", "These runs were for 4 cuts of its faces together."]}}